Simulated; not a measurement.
{"material": "amorphous As₃₁Sb₂₆S₂₅Se₁₈", "family": "infrared chalcogenide glasses", "design": {"base": "S", "second": "As", "second_percent": 31, "third": "Se", "third_percent": 18, "fourth": "Sb", "fourth_percent": 26}, "nominal_atomic_percent": {"As": 31.0, "S": 25.0, "Sb": 26.0, "Se": 18.0}, "method": "A learned potential (a NEP) cooled 6 melts of about 100 atoms (starting temperature 1200 K) at 0.7 K/ps, under 0.3 GPa, and another, PET-MAD, annealed them. r²SCAN+rVV10 then relaxed each glass's atoms and volume at 0 K. The melts were cooled under a load, which was chosen to bring six trial glasses near their measured densities. So fast a quench leaves more disorder than a real glass has, and the composition may really crystallise or unmix. VASP then calculated the cells in r²SCAN+rVV10 at one k-point, without spin. A cell counts as relaxed if no force is over 0.15 eV/Å. A learned potential proposes how the ions follow a strain or a field, and directions in which it slides are pinned. That can leave one cell's modulus a fifth too high. The moduli are Voigt's averages, an upper bound. Neighbours are counted within 0.4 Å of the sum of their covalent radii but not across four-membered rings, and their means are over the atoms. The mean bond length averages each kind of bond's median. The formation energy is from the elements' crystals and molecules, whose runs had their own cutoff and k-meshes, with no correction. The electrons' responses are plain r²SCAN's. The spectrum is of independent electrons on a finer mesh, with the empty bands raised by HSE06's shift. Tauc's line is fitted where α is 100,000 to 400,000 per cm. The index is at 1550 nm, from that spectrum alone. The index leaves out the defects' absorption, below the Tauc gap or under 0.25 eV in r²SCAN. A nearly gapless cell's index can be a fifth from the others'.", "check_against_measurements": {"summary": "Against measurements on chalcogenide films and glasses, this method's mean error, and its root-mean-square error in a change, were: density 3% low and 4% (32 cases, and 1 with no value); Young's modulus 14% low and 20% (32 cases); index 7% high and 11% (18 cases); dielectric constant κ 4% high and 24% (8 cases, and 2 with no value); Tauc gap 22% low and 29% (27 cases). Over amorphous materials of all sorts, they were 1% high and 2% for 50 bond lengths, and 1% high and 13% for 53 coordination numbers. Between like materials the Tauc gap did no better than predicting no change. There were too few cases to judge dielectric constant κ. No formation energy or thermal conductivity was compared.", "properties": {"density": {"bar": "met", "least_change_taken_as_resolved": "10%"}, "Young's modulus": {"bar": "missed, with an error in a change of 20%, against a bar of 13% and 44% for predicting no change", "least_change_taken_as_resolved": "22%"}, "refractive index": {"bar": "missed, with an error in a change of 11%, against a bar of 3.5% and 22% for predicting no change", "least_change_taken_as_resolved": "13%"}, "mean bond length": {"bar": "missed, with an error in a change of 2.7% among films, against a bar of 2% and 22% for predicting no change", "least_change_taken_as_resolved": "4%"}, "mean coordination number": {"bar": "missed, with an error in a change of 13% (15% among films), against a bar of 10% and 69% for predicting no change", "least_change_taken_as_resolved": "17%"}}, "failed": {"Tauc gap, between like materials": "an error in a change of 29%, against a bar of 9% and 24% for predicting no change"}}, "remarks": ["Tauc's line is fitted to the cells' mean r²SCAN spectrum of independent electrons, raised by that much, where α is 100,000 to 400,000 cm⁻¹."], "density_g_per_cm3": {"mean": 4.589, "standard_error": 0.022, "cells": 6}, "youngs_modulus_gpa": {"mean": 22.38, "standard_error": 1.501, "cells": 5}, "refractive_index": {"mean": 3.315, "standard_error": 0.048, "cells": 4}, "tauc_gap_ev": {"mean": 1.166, "standard_error": 0.076, "cells": 4}, "mean_coordination": {"mean": 2.623, "standard_error": 0.011, "cells": 6}, "mean_bond_length_angstrom": {"mean": 2.52, "standard_error": 0.003, "cells": 6}, "formation_energy_ev_per_atom": {"mean": -0.071, "standard_error": 0.002, "cells": 6}, "reuss_lower_bound_on_youngs_modulus_gpa": 20.276, "neighbours": {"As": {"As": {"number": 1.828, "median_distance_angstrom": 2.491}, "S": {"number": 0.366, "median_distance_angstrom": 2.269}, "Sb": {"number": 0.478, "median_distance_angstrom": 2.706}, "Se": {"number": 0.366, "median_distance_angstrom": 2.422}}, "S": {"As": {"number": 0.453, "median_distance_angstrom": 2.269}, "Sb": {"number": 1.58, "median_distance_angstrom": 2.492}}, "Sb": {"As": {"number": 0.571, "median_distance_angstrom": 2.706}, "S": {"number": 1.519, "median_distance_angstrom": 2.492}, "Sb": {"number": 0.051, "median_distance_angstrom": 2.945}, "Se": {"number": 0.968, "median_distance_angstrom": 2.634}}, "Se": {"As": {"number": 0.63, "median_distance_angstrom": 2.422}, "Sb": {"number": 1.398, "median_distance_angstrom": 2.634}}}, "spectrum": {"note": "Near and below the gap it includes the defect states that so fast a quench leaves.", "photon_energy_ev": [0.2, 0.7, 1.2, 1.7, 2.2, 2.7, 3.2, 3.7, 4.2], "epsilon_2": [0.0, 3.019, 1.196, 3.53, 6.16, 9.409, 11.312, 12.478, 12.496]}, "notes_on_the_results": {"remarks": ["Cell 1 gave no ions' response. The learned potential, which proposes the ions' moves, kept sliding into other minima.", "Cell 1 gave no elastic constants. The learned potential, which proposes the ions' moves, kept sliding into other minima.", "Cell 2 gave no response to a field. Its Born charges missed their sum rule by over 0.1 e an atom, as a stalled run's can, and it is left out.", "Cell 3 gave no response to a field. Its gap in r²SCAN is under 0.25 eV, which is too narrow for a finite field.", "Cell 4 gave no response to a field. Its ε∞ was very uneven or far too large, as a level in the gap can make it, and is left out.", "HSE06's highest filled and lowest empty levels at Γ, which may be a defect's, lie 1.07, 1.20, 0.59, 0.68 eV apart in the cells. It puts the six levels on each side of the gap 0.37 eV further apart, on average, than r²SCAN does.", "The cells' own indices are 3.267, 3.269, 3.455, 3.265, and those cells' mean density is 4.586 g/cm³."]}, "run_times": ["melt and quench on a learned NEP in LAMMPS, and an anneal on PET-MAD-S 1.6, 6 runs (99 to 101 atoms): 1,180 to 1,741 s each on 4 vCPUs (AMD EPYC).", "r²SCAN+rVV10 relaxation in VASP, 6 runs (99 to 101 atoms): 546 to 2,107 s each on 16 vCPUs (AMD EPYC).", "r²SCAN response to a field in VASP, 3 runs (99 to 101 atoms): 2,038 to 9,328 s each on 16 vCPUs (AMD EPYC, Intel Xeon).", "r²SCAN+rVV10 force constants in VASP, with no result: 247 s on 16 vCPUs (AMD EPYC).", "r²SCAN+rVV10 elastic constants in VASP, with no result: 228 s on 16 vCPUs (AMD EPYC).", "HSE06 levels in VASP, 4 runs (99 to 101 atoms): 142 to 198 s each on 16 vCPUs (AMD EPYC).", "r²SCAN optical spectrum in VASP, 4 runs (99 to 101 atoms): 413 to 1,101 s each on 16 vCPUs (AMD EPYC, Intel Xeon).", "r²SCAN+rVV10 elastic constants in VASP, 5 runs (99 to 101 atoms): 720 to 1,251 s each on 16 vCPUs (AMD EPYC, Intel Xeon).", "r²SCAN response to a field in VASP, with no result: 101 s on 16 vCPUs (AMD EPYC).", "r²SCAN+rVV10 force constants in VASP (101 atoms): 829 s on 16 vCPUs (AMD EPYC)."]}